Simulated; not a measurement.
{"formula": "MgCdS2", "space_group": "Cm", "property": "relaxed structure and formation energy", "method": {"name": "r²SCAN", "program": "dft", "known_error": "On compounds other than oxides and halides in our tests, it missed measured formation enthalpies by 0.06 eV per atom and volumes by 1.6% on average. Its competing phases and elements may have used one too. Put on one zero, their energies agreed within 0.13 meV per atom in nine of ten, but about one magnetic run in fifty ended in another state."}, "notes": ["A learned potential took the relaxation's first steps, and DFT finished it. No distortion of lower symmetry was looked for, except any that an order of spins or orbitals brings, so the crystal may be unstable against one.", "The hull is built from a list of measured and predicted phases of these elements, in the same method. Most of those were relaxed by a learned potential and then loosely by DFT, which in a few left the potential's cell as it was.", "A label such as Mg1 counts that element's sites, in the structure's order.", "The formation energy is relative to hcp Mg, hcp Cd and orthorhombic S₈.", "The gap in r²SCAN is typically 20 to 30% too narrow, by our tests."], "structure": {"cell": {"a": 13.527, "b": 4.083, "c": 7.053, "beta": 100.11}, "sites": [["Mg", "2a", 0, 0, 0], ["Mg", "2a", 0.2528, 0, 0.754], ["Cd", "2a", 0.5027, 0, 0.5044], ["Cd", "2a", 0.7496, 0, 0.2451], ["S", "2a", 0.0692, 0, 0.7013], ["S", "2a", 0.3116, 0, 0.4454], ["S", "2a", 0.5583, 0, 0.178], ["S", "2a", 0.816, 0, 0.9287]], "relaxed_in": "r²SCAN", "before_relaxation": {"source": "a calculated one from the Alexandria database", "space_group": "Cm", "cell": {"a": 13.632, "b": 4.11, "c": 7.102, "beta": 100.08}, "sites": [["Mg", "2a", 0, 0, 0], ["Mg", "2a", 0.2535, 0, 0.7542], ["Cd", "2a", 0.5033, 0, 0.5045], ["Cd", "2a", 0.7498, 0, 0.2444], ["S", "2a", 0.07, 0, 0.7023], ["S", "2a", 0.3121, 0, 0.4456], ["S", "2a", 0.5584, 0, 0.1773], ["S", "2a", 0.8165, 0, 0.928]]}}, "values": {"formation_energy_eV_per_atom": -1.226, "energy_above_hull_meV_per_atom": 17, "cohesive_energy_eV_per_atom": 3.4, "band_gap_eV": 2.6, "gap_is_direct": true, "least_direct_gap_eV": 2.6, "density_g_per_cm3": 3.48, "volume_Å3_per_atom": 23.97, "magnetic_order": "none", "dimensions_of_bonding": 3, "is_polar": true, "nearest_neighbours_Å": {"Mg–S": 2.44, "Cd–S": 2.54}, "neighbours": {"Mg1 and Mg2": "4 S at 2.44 to 2.46 Å [MgS₄ tetrahedron]", "Cd1 and Cd2": "4 S at 2.54 to 2.55 Å [CdS₄ tetrahedron]", "S1 and S3": "2 Mg at 2.45 Å and 2 Cd at 2.54 to 2.55 Å", "S2": "1 Mg at 2.44 Å and 3 Cd (2 at 2.54 and 1 at 2.55 Å)", "S4": "3 Mg (1 at 2.45 and 2 at 2.46 Å) and 1 Cd at 2.55 Å"}, "lowest_mixture_of_other_formulas": [{"formula": "CdS", "space_group": "P6_3mc", "share_of_atoms": 0.5, "formation_energy_eV_per_atom": -0.81, "structure_is_from": "the Materials Project"}, {"formula": "MgS", "space_group": "Fm-3m", "share_of_atoms": 0.5, "formation_energy_eV_per_atom": -1.677, "structure_is_from": "the Materials Project"}], "energy_above_that_mixture_meV_per_atom": 17}, "notes_on_the_results": {"notes": ["Through its 4 S, each Mg shares corners with 5 Mg (Mg–S–Mg 111 to 114°) and 7 Cd. Through its 4 S, each Cd shares corners with 7 Mg and 5 Cd (Cd–S–Cd 106 to 109°).", "Another structure of this formula, one built by analogy in space group P-4m2, lies 1 meV per atom above the crystal, which counts as a tie, and has nearly the same volume.", "No moments survive from a start with parallel spins.", "The band gap is direct, at Γ."]}, "run_times": {"relaxation_and_ground_state": ["The learned potential PET-MAD, first guess at the structure, which DFT may not use (8 atoms): 12 s on 4 vCPUs (Intel Xeon).", "r²SCAN single point, 2 runs (8 atoms): 28 s (60 k-points, spin-polarised) and 35 s (225 k-points) on 4 vCPUs (Intel Xeon).", "r²SCAN relaxation (8 atoms, 60 k-points, 3 steps): 16 s on 4 vCPUs (Intel Xeon).", "r²SCAN single point with band energies, 2 runs (8 atoms, 60 k-points): 7 s (bands at 5 k-points) and 22 s (bands at 108 k-points) on 4 vCPUs (AMD EPYC).", "Together these used 8.0 vCPU-minutes."]}}